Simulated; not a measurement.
{"material": "amorphous Si₇₁K₂₉ oxide", "nominal_atomic_percent": {"K": 11.31, "O": 61.01, "Si": 27.68}, "how_its_cells_were_made": "The learned potential PET-MAD-S 1.6 cooled 6 melts of about 100 atoms (starting temperature 3500 to 4400 K) at 77 to 96 K/ps, with its pressure corrected to DFT's, to 45% of their starting temperature, and then to 300 K in a few ps. VASP, in r²SCAN+rVV10 without spin, then relaxed each glass's atoms and volume at 0 K. Springs kept the hot anions from pairing. So fast a quench leaves more disorder than a real glass has, and the composition may really crystallise or unmix.", "cell": "Number 1 of 6. One cell's values scatter about the glass's.", "atoms_in_the_cell": {"K": 12, "O": 62, "Si": 28}, "structure": {"method": "A learned potential's quench, last relaxed in r²SCAN+rVV10 by our DFT code.", "cubic_cell_side_angstrom": 11.724, "positions_angstrom": {"K": [[2.59, 9.27, 8.12], [5.28, 6.97, 7.36], [6.94, 1.28, 2.95], [8.86, 6.5, 3.43], [8.08, 1.68, 6.14], [3.18, 0.18, 2.53], [10.03, 11.25, 9.71], [9.59, 3.4, 0.18], [1.91, 1.14, 11.02], [1.04, 9.13, 0.65], [0.73, 0.45, 6.98], [4.8, 4.77, 2.92]], "O": [[0.64, 9.2, 9.67], [1.31, 4.75, 1.25], [5.01, 9.78, 7.36], [4.61, 1.65, 9.79], [9.86, 0.1, 1.99], [7.88, 10.54, 11.38], [6.42, 11.26, 9.26], [9.29, 2.56, 3.96], [8.47, 6.98, 10.58], [2.1, 3.51, 3.44], [5.94, 3.53, 11.1], [9.28, 8.52, 0.75], [5.25, 2.7, 4.69], [11.34, 10.12, 5.45], [5.22, 10.52, 11.56], [3.94, 8.24, 0.3], [1.51, 6.02, 3.6], [0.81, 11.64, 1.46], [6.57, 1.06, 11.4], [0.21, 1.98, 4.51], [9.6, 5.86, 1.05], [5.07, 9.52, 2.32], [2.49, 4.08, 10.61], [11.31, 4.3, 3.39], [2.22, 5.12, 8.04], [6.84, 5.34, 9.41], [9.79, 11.54, 7.07], [2.2, 6.55, 11.28], [7.4, 9.11, 8.31], [1.62, 3.44, 6.1], [4.26, 1.89, 0.77], [6.64, 8.47, 0.57], [6.74, 11.08, 6.51], [0.08, 4.85, 10.64], [3.49, 9.96, 5.46], [4.83, 5.88, 11.26], [11.39, 7.63, 4.5], [2.81, 0.05, 8.55], [0.42, 5.7, 6.08], [4.57, 1.54, 7.08], [9.49, 4.91, 9.38], [5.9, 9.25, 4.81], [11.48, 6.66, 8.71], [11.0, 7.44, 11.06], [9.08, 10.96, 4.5], [8.41, 6.81, 7.89], [8.02, 10.07, 2.3], [3.93, 7.53, 9.39], [10.89, 1.11, 11.42], [2.83, 1.48, 5.0], [11.57, 4.1, 8.06], [6.28, 7.12, 3.21], [2.65, 2.62, 8.49], [10.64, 9.53, 2.96], [4.54, 4.48, 9.01], [9.16, 8.97, 6.35], [5.0, 0.09, 4.91], [9.93, 8.72, 8.89], [2.04, 7.68, 5.63], [1.52, 9.35, 3.73], [11.22, 2.22, 2.01], [3.84, 7.9, 3.82]], "Si": [[6.44, 10.35, 7.91], [4.47, 1.56, 5.43], [2.78, 8.78, 4.66], [11.21, 0.76, 1.21], [5.2, 10.4, 5.75], [10.78, 2.7, 3.5], [1.04, 4.58, 7.06], [11.1, 5.16, 9.21], [5.4, 8.37, 3.52], [3.74, 7.08, 10.87], [2.98, 4.08, 9.05], [1.5, 5.1, 11.4], [9.43, 10.63, 2.95], [5.54, 4.83, 10.25], [7.95, 9.39, 0.82], [9.59, 7.07, 0.07], [5.18, 9.16, 0.75], [1.07, 4.64, 2.84], [8.29, 6.02, 9.33], [8.77, 8.41, 7.82], [6.5, 11.27, 10.87], [3.7, 1.33, 8.45], [1.7, 2.59, 4.73], [0.92, 6.71, 4.96], [11.67, 9.21, 4.16], [9.77, 10.47, 5.93], [5.22, 2.04, 11.26], [11.3, 8.07, 9.57]]}}, "density": {"method": "The volume that VASP's r²SCAN+rVV10 gave after the learned potential's quench.", "known_error": "It was 4% from the measured density (root mean square) in 45 oxide glasses and dense films.", "g_per_cm3": 2.32}, "thermal_conductivity": {"method": "Calculated by the harmonic theory of Allen and Feldman, in r²SCAN+rVV10 without spin, by our plane-wave PAW DFT code. That relaxed the cell's atoms again at its volume, to 0.003 eV/Å, and found its force constants by perturbation theory, at 500 eV and Γ. They were interpolated to 4×4×4 wavevectors, with the long-ranged forces of the Born charges. A mode's diffusivity sums its couplings to the others by the heat flux, and we gave that sum's delta function a Gaussian's standard deviation of 1.3 meV, which is four spacings of the lower half of the modes. The modes have Bose–Einstein statistics, and the structure is frozen at every temperature. Anharmonicity, the long free paths of sound waves, any electrons' heat and a film's interfaces are left out.", "known_error": "It usually reads low, and it failed its check on films. For about 55 bulk oxide glasses at room temperature, it gave a median 0.8 of the measured value, and 0.65 to 1.1 for eight in ten. About a quarter of those were measured as diffusivities, which we multiplied by our own heat capacities. For 19 oxide and nitride films the median was 0.8 too, but that range was 0.5 to 1.6, and it predicted the changes between one laboratory's films no better than assuming none. In–Zn and In–Ga–Zn oxides read 0.45 to 0.75, and no oxide of Hf or Zr could be checked. Other temperatures are nearly unchecked, and the cold values can be much lower still, as Si₃N₄'s was at 100 K.", "at_300_k_w_per_m_k": 0.66, "along_x_y_and_z_at_300_k_w_per_m_k": [0.627, 0.615, 0.738], "by_temperature_w_per_m_k": {"100 K": 0.361, "150 K": 0.475, "200 K": 0.555, "250 K": 0.614, "300 K": 0.66, "400 K": 0.724, "500 K": 0.765, "600 K": 0.792}}, "dielectric_response": {"method": "Perturbation theory in r²SCAN+rVV10 by our DFT code, on a shifted 2×2×2 mesh, with the ions' part from the harmonic modes at Γ. One soft mode can dominate that part in a cell.", "known_error": "These weren't themselves checked against measurements. In 356 oxide cells both constants were a median 2% above those of a method in VASP, whose static constant erred by about 25% against measured oxides. That one was 1.6 to 1.8 times too high for five of nine films with much La or Zr, and only 0.4 to 0.6 of the four highest measured constants, those of Nb₂O₅, SrTa₂O₆, LaLuO₃ and a bismuth borate.", "electronic_dielectric_constant": 2.21, "static_dielectric_constant": 6.28, "mean_born_charges_e": {"K": 1.17, "O": -1.6, "Si": 3.04}}, "run_times": ["r²SCAN+rVV10 relaxation, perturbation theory with a field and Allen–Feldman sums in our DFT code (102 atoms): 496 s on 16 vCPUs (AMD EPYC)."]}